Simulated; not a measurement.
{"formula": "Nb6MoRu", "space_group": "Pm-3", "property": "orbital make-up of the electronic states", "method": {"name": "r²SCAN, with Löwdin's projections of the states", "program": "our DFT code", "known_error": "In our tests on 61 crystals, our DFT code and VASP agreed within 0.05 eV on a centre and 1 point on a share nine times in ten, but another choice of orbitals often changes a share by 10 to 60% of itself, and typically moves a centre by 0.1 eV, or by 0.3 for an early metal's d and 0.7 for a metal's p."}, "notes": ["Our DFT code projects the states on free atoms' orbitals, made orthogonal by Löwdin's method, and our own script averages over energy, so counts and shares are approximate.", "A shell's centre is the mean energy of the middle 80% of its filled states, over all its element's atoms, and its marks are the means around their 10% and 90% points. Its count includes its share of the bonds, so a formally empty shell has one too.", "Energies are from the Fermi level, and states are counted down to −12 eV, or −17 for Nb 4d and Mo 4d. A shell may have gaps between its marks, so its centre is a mean and needn't be a level. Weight in a distant band can pull a mark far out, and the centre too.", "Densities of states are of both spins, and are converged to about 5%, except beside narrow peaks and in dips. Those at the Fermi level are averaged over about 0.1 eV, so beside a steep edge they take in its tail.", "The rest of the states lies in shells that aren't named, such as most elements' outer s, or in no orbital, as between the atoms. Most metals' empty p shells aren't projected on, so their neighbours' counts and shares take in part of that weight."], "caution": "The crystal's structure or ground state is in some doubt; see the notes after the results.", "structure": {"cell": {"a": 5.175}, "sites": [["Nb", "6f", 0.2515, 0, 0.5], ["Mo", "1a", 0, 0, 0], ["Ru", "1b", 0.5, 0.5, 0.5]], "relaxed_in": "r²SCAN", "starting_structure": "a calculated one from the Alexandria database"}, "values": {"filled_shells": {"Nb 4d": {"electrons_per_atom": 4.2, "centre_eV": -1.98, "lower_mark_eV": -3.8, "upper_mark_eV": -0.4}, "Mo 4d": {"electrons_per_atom": 5.2, "centre_eV": -1.87, "lower_mark_eV": -3.6, "upper_mark_eV": -0.4}, "Ru 4d": {"electrons_per_atom": 7.2, "centre_eV": -2.45, "lower_mark_eV": -3.8, "upper_mark_eV": -1.0}}, "states_at_the_fermi_level_per_eV_per_atom": 0.88, "mean_states_per_eV_per_atom_in_ranges_from_the_fermi_level": {"−1.5 to 0 eV": 1.25, "−0.3 to 0 eV": 1.0, "0 to 0.3 eV": 0.81, "0 to 1.5 eV": 0.75}, "shares_at_the_fermi_level_percent": {"Nb 4d": 65, "Mo 4d": 14, "Ru 4d": 6, "the rest": 14}, "states_at_the_fermi_level_per_eV_per_atom_of_its_element": {"Nb 4d": 0.77, "Mo 4d": 1.0, "Ru 4d": 0.45}}, "ground_state": {"method": "r²SCAN", "program": "our DFT code", "energy_above_hull_meV_per_atom": 76, "magnetic_order": "none"}, "notes_on_the_results": {"notes": ["Within 1.5 eV of the Fermi level the density of states, per eV and atom and averaged over about 0.1 eV, is highest (1.81) at the lower end of that range. Within 1.5 eV of the Fermi level it is lowest (0.58) at +0.55 eV.", "The remaining notes are on the crystal's structure and ground state.", "The crystal lies 76 meV per atom above another structure of this formula, one from Alexandria in space group I4/mmm."]}, "run_times": {"this_property": ["Our DFT code, r²SCAN single point with density of states (8 atoms, 7×7×7 k-mesh, 13×13×13 k-mesh for the density of states): 27 s on 4 vCPUs (Intel Xeon)."]}}